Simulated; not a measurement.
{"formula": "BaYCuS3", "space_group": "Cmcm", "property": "Seebeck coefficient against doping and temperature", "of": {"carriers": "holes"}, "method": {"name": "Boltzmann equation at a constant relaxation time, on HSE06's bands with spin–orbit coupling, as our own script fitted them to its levels and r²SCAN's", "program": "The DFT code and BoltzTraP2 26.3.1", "known_error": "In our only tests with gaps over 1 eV in r²SCAN, on three oxides and TiCoSb, whose gaps reach 2.2 eV, it fell short of all 14 measured coefficients, typically by a third. Our checks add no k-points between the lines that a note describes, so a value can occasionally be off by several times what they show, above all where many bands cross near an edge, as in a supercell."}, "notes": ["Each mass is that of one parabolic band with as many holes and the same conductivity or Seebeck coefficient.", "The values without an axis are for grains of all orientations side by side.", "While one sign of carrier conducts, the coefficient depends on how the relaxation time changes with energy, and not on its length. The second set of values has scattering in proportion to the density of states, which in doped crystals missed measurements by more, nearly always falling short, and sometimes had the wrong sign.", "Doping only moves the Fermi level in the static crystal's bands, which is crude at 10²¹ per cm³. Phonon drag and polarons are left out, and whether the crystal can be so doped or so heated isn't calculated.", "The remaining notes are on the crystal's structure and ground state.", "r²SCAN puts Cu's and Ag's filled d levels too high, so such a compound's gap is typically 0.6 to 1.1 eV too narrow, and can close."], "values": {"net_doping_per_cm3": [1e+18, 1e+19, 1e+20, 1e+21], "seebeck_coefficient_microvolt_per_K": {"300 K": [512, 320, 165, 61], "600 K": [647, 450, 263, 109], "900 K": [714, 516, 322, 147]}, "seebeck_coefficient_with_scattering_by_density_of_states_microvolt_per_K": {"300 K": [414, 223, 79, 16], "600 K": [540, 344, 164, 42], "900 K": [615, 418, 227, 72]}, "seebeck_coefficient_by_axis_microvolt_per_K": {"a": {"300 K": [489, 298, 146, 64], "600 K": [635, 438, 255, 118], "900 K": [716, 518, 325, 159]}, "b": {"300 K": [519, 327, 171, 61], "600 K": [656, 459, 270, 108], "900 K": [717, 519, 323, 142]}, "c": {"300 K": [549, 356, 185, 56], "600 K": [659, 461, 268, 99], "900 K": [712, 514, 318, 135]}}, "conductivity_over_relaxation_time_1e18_per_ohm_m_s": {"300 K": [0.03, 0.29, 2.7, 21], "600 K": [0.024, 0.24, 2.4, 19], "900 K": [0.02, 0.2, 2.0, 17]}, "conductivity_over_relaxation_time_by_axis_1e18_per_ohm_m_s": {"a": {"300 K": [0.047, 0.46, 3.7, 26], "600 K": [0.033, 0.33, 3.1, 24], "900 K": [0.027, 0.27, 2.6, 22]}, "b": {"300 K": [0.017, 0.17, 1.6, 15], "600 K": [0.015, 0.15, 1.5, 13], "900 K": [0.013, 0.13, 1.3, 11]}, "c": {"300 K": [0.025, 0.25, 2.7, 24], "600 K": [0.025, 0.25, 2.5, 21], "900 K": [0.021, 0.21, 2.1, 17]}}, "fermi_level_below_the_valence_band_top_eV": {"300 K": [-0.08, -0.02, 0.06, 0.21], "600 K": [-0.24, -0.12, 0.01, 0.19], "900 K": [-0.43, -0.25, -0.07, 0.15]}, "conductivity_mass_in_electron_masses": {"300 K": [0.94, 0.96, 1.1, 1.3], "600 K": [1.2, 1.2, 1.2, 1.5], "900 K": [1.4, 1.4, 1.4, 1.7]}, "seebeck_mass_in_electron_masses": {"300 K": [1.2, 1.2, 1.5, 2.1], "600 K": [1.6, 1.7, 1.8, 2.0], "900 K": [1.8, 1.9, 1.9, 2.0]}, "highest_power_factor_over_relaxation_time_1e10_W_per_m_K2_s": {"300 K": 8.9, "600 K": 24, "900 K": 37}, "doping_at_that_power_factor_per_cm3": {"300 K": 4e+20, "600 K": 6e+20, "900 K": 8e+20}, "seebeck_coefficient_at_that_power_factor_microvolt_per_K": {"300 K": 96, "600 K": 141, "900 K": 160}, "with_a_coefficient_of_at_least_100_microvolt_per_K": {"highest_power_factor_over_relaxation_time_1e10_W_per_m_K2_s": {"300 K": 8.9}, "doping_at_that_power_factor_per_cm3": {"300 K": 4e+20}, "seebeck_coefficient_at_that_power_factor_microvolt_per_K": {"300 K": 101}}, "gap_of_these_bands_eV": 2.11}, "structure": {"cell": {"a": 4.012, "b": 13.524, "c": 10.242}, "sites": [["Ba", "4c", 0, 0.256, 0.25], ["Y", "4a", 0, 0, 0], ["Cu", "4c", 0, 0.5322, 0.25], ["S", "4c", 0, 0.9347, 0.25], ["S", "8f", 0, 0.3687, 0.5644]], "relaxed_in": "r²SCAN", "starting_structure": "a calculated one from the Materials Project"}, "ground_state": {"method": "r²SCAN", "program": "dft", "energy_above_hull_meV_per_atom": 0, "magnetic_order": "none"}, "notes_on_the_results": {"notes": ["The bands are r²SCAN's, corrected by a fit to HSE06's own levels at 39 k-points. Near the edges the fit misses a point that is left out of it by about 6 meV, on average.", "The bands have a gap of 2.11 eV, against a gap of 1.41 eV in r²SCAN with spin–orbit coupling.", "Within 0.3 eV of their top, the valence bands have maxima at Γ (one valley), at Γ (one valley, 0.07 eV lower) and at Γ (one valley, 0.13 eV lower).", "The sums count the calculated bands' states within 1.2 eV of the band edges, with BoltzTraP2's limit on the Fermi function's argument (fd._FD_XMAX) set to 60. For the second set, our script finds the mean squared velocity at each energy in bins of 0.005 meV, on up to eight randomly shifted k-meshes.", "BoltzTraP2 interpolated the bands from 361 k-points that symmetry leaves distinct, and misses further points near the edges by about 1 meV. The crystal's lattice planes lie up to 10.2 Å apart, so each k-point near a band edge was put on a line of 12 across the zone, at right angles to those planes. As a check, the sums were repeated with lines of half as many, and with a Fourier series that is smoother from one line to the next, each time with other random shifts. That changes the given tables of Seebeck coefficients and conductivities by 4% or less, with a coefficient's size taken as at least 86 μV/K and at most 500.", "The highest power factor is sought among the dopings of 10¹⁷ to 10²¹ per cm³ that give the coefficient the carriers' own sign, and leave the Fermi level within 0.5 eV of the gap. At 300 K its coefficient is under 100 μV/K in size, so the carriers' own conduction of heat would leave a poor thermoelectric."]}, "run_times": {"this_property": ["r²SCAN+SOC single point with band energies, 8 runs (12 atoms, 48 k-points): from 10 s (bands at 5 k-points) to 2.9 min (bands at 104 k-points) on 16 vCPUs, summing to 7.4 min.", "Gaussian-process model of a hybrid's correction to the bands, 3 runs: 1 s each on 4 vCPUs (Intel Xeon), summing to 3 s.", "HSE06+SOC single point with band energies, 2 runs (12 atoms, 20 k-points, light settings): 2.2 min (bands at 12 k-points) and 3.0 min (bands at 18 k-points) on 16 vCPUs (AMD EPYC).", "BoltzTraP2, band interpolation and Boltzmann transport, 3 runs (12 atoms, 9 bands): from 9 s (361 irreducible k-points) to 11 s (251 irreducible k-points) on 4 vCPUs (AMD EPYC), summing to 30 s.", "BoltzTraP2, band interpolation and search for valleys (12 atoms, 9 bands, 159 irreducible k-points): 3 s on 4 vCPUs (AMD EPYC).", "Together these used 3.4 vCPU-hours."]}}